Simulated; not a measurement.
{"formula": "Ca2InGaO5", "space_group": "Cmc2_1", "property": "piezoelectric response", "method": {"name": "r²SCAN, from the Berry phases and stresses of strained cells, the Born charges and the vibrations at Γ, at 0 K", "program": "dft", "known_error": "In our tests of r²SCAN on three crystals like wurtzite, d₃₃ was 2 to 20% from the measured one, and a soft crystal's coefficients, or those whose electrons' and atoms' parts largely cancel, can be much further off."}, "notes": ["The coefficients are the independent ones of one domain, in Voigt's notation, with x along a and y in the plane of a and b. e is for a held strain, and d for a free crystal. Both change sign in the inverted crystal.", "The remaining notes are on the crystal's structure and ground state.", "The gap in r²SCAN is typically 20 to 30% too narrow, by our tests."], "structure": {"cell": {"a": 3.217, "b": 13.445, "c": 10.706}, "sites": [["Ca", "4a", 0, 0.1251, 0], ["Ca", "4a", 0, 0.1277, 0.4817], ["In", "4a", 0, 0.2356, 0.7271], ["Ga", "4a", 0, 0.4961, 0.2514], ["O", "4a", 0, 0.067, 0.7052], ["O", "4a", 0, 0.2738, 0.3634], ["O", "4a", 0, 0.284, 0.0894], ["O", "4a", 0, 0.3869, 0.664], ["O", "4a", 0, 0.4917, 0.9232]], "relaxed_in": "r²SCAN", "starting_structure": "a calculated one from the Alexandria database"}, "values": {"largest_longitudinal_e_C_per_m2": 0.68, "largest_longitudinal_d_pC_per_N": 5.8, "largest_shear_d_pC_per_N": 7.7, "size_of_hydrostatic_d_pC_per_N": 3.3, "largest_longitudinal_g_mV_m_per_N": 53.9, "largest_thickness_coupling_k2_percent": 2.6, "largest_shear_thickness_coupling_k2_percent": 3.2, "largest_clamped_film_e31f_C_per_m2": 0.49, "largest_harvesting_figure_GPa": 2.3, "e_C_per_m2": {"e15": 0.44, "e24": -0.06, "e31": 0.26, "e32": -0.08, "e33": 0.67}, "d_pC_per_N": {"d15": 7.7, "d24": -1.0, "d31": 0.6, "d32": -3.1, "d33": 5.8}, "elastic_constants_GPa": {"C11": 279, "C12": 87.9, "C13": 62.5, "C22": 227, "C23": 99.3, "C33": 161, "C44": 65.6, "C55": 57.1, "C66": 65.2}}, "ground_state": {"method": "r²SCAN", "program": "dft", "energy_above_hull_meV_per_atom": 13, "magnetic_order": "none"}, "notes_on_the_results": {"notes": ["The longitudinal e is largest in size along (x, y, z) = (0.44, 0.00, 0.90), at +0.68 C/m². Of that, −0.15 comes from the electrons with the atoms held, and +0.83 from the atoms' shifts.", "A plate's most nearly longitudinal thickness vibration has a coupling k² of up to 2.6%, with the plate's normal along (x, y, z) = (0.23, 0.00, 0.97). Along it, the static permittivity with the cell held is 11.7, and the stiffness against stretching is 163 GPa. A shear thickness vibration's k² is up to 3.2%, with the normal along a. Its motion is along (x, y, z) = (0.00, 0.00, 1.00), with an e of 0.44 C/m² in size and a stiffness at zero field of 57.1 GPa. The static permittivity along that normal is 11.5.", "In a film that its substrate holds in the plane, the transverse coefficient e₃₁,f, which is the charge on its faces for a stretch in the plane, is up to 0.49 C/m² in size, with the film's normal along c. With that normal, e₃₁,f is −0.49 C/m² for a stretch along (x, y, z) = (0.00, 1.00, 0.00), against 0.00 for one across that. Of the −0.49, +0.35 comes from the electrons with the atoms held, and −0.84 from the atoms' shifts, to which the vibration at 393 cm⁻¹ (72% O and 17% Ga, by kinetic energy) gives −0.61. The harvesting figure e₃₁,f²/ε is up to 2.3 GPa, with the normal along c, where the film's relative permittivity is 12.1.", "In size, the largest longitudinal d is 5.8 pC/N, along c. The largest voltage coefficient g of a plate with electrodes on its faces, which is d over the free crystal's permittivity, both along its normal, is 53.9 mV m/N, along c. The largest shear coefficient of any cut is 7.7 pC/N in size, with the field along a, and the shear in a plane that contains the field. The hydrostatic coefficient, which is the polarisation that an equal pressure on all sides gives, is 3.3 pC/N in size. For a field along the polar axis, in whichever sense gives the larger result, the least of the three principal strain coefficients is −3.1 pC/N."]}, "run_times": {"this_property": ["r²SCAN DFPT Γ-point phonons, permittivity and Born charges with their ground state (18 atoms, 81 k-points, further k-points of its own for the field's response): 54 s on 16 vCPUs (AMD EPYC).", "r²SCAN single point with Berry-phase polarisation (18 atoms, 192 k-points): 43 s on 4 vCPUs (AMD EPYC).", "r²SCAN single point with Berry-phase polarisation, 6 runs (18 atoms, 192 k-points): 12 to 16 s each on 16 vCPUs, summing to 83 s.", "Together these used 39 vCPU-minutes."]}}